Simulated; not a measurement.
{"formula": "Bi2MgSe4", "space_group": "Fd-3m", "property": "band gap under pressure", "method": {"name": "r²SCAN+rVV10, from cells of slightly less and more volume with the shape and atoms relaxed, at 0 K", "program": "dft", "known_error": "In our tests of r²SCAN on nine mostly stiff crystals without moments, the gap's dE/d ln V was on average 1.0 eV from the measured one and its dE/dP 7 meV per GPa, though a soft crystal's error per GPa can be many times that."}, "notes": ["The slopes leave out spin–orbit coupling, which can change them.", "The remaining notes are on the crystal's structure and ground state.", "Without spin–orbit coupling, the gap in r²SCAN+rVV10 of a compound of Pb, Bi or Po can be far wider than the real one, as it is in PbTe and Bi₂Te₃.", "With spin–orbit coupling a gap in r²SCAN+rVV10 is usually too narrow, so it needn't be nearer the real one than the gap without."], "caution": "Some of these results are doubtful; see the notes after them.", "structure": {"origin_choice": 2, "cell": {"a": 11.796}, "sites": [["Bi", "16c", 0, 0, 0], ["Mg", "8b", 0.375, 0.375, 0.375], ["Se", "32e", 0.2481, 0.2481, 0.2481]], "relaxed_in": "r²SCAN+rVV10", "starting_structure": "a calculated one from the Alexandria database"}, "values": {"gap_slope_with_pressure_meV_per_GPa": 9.9, "gap_slope_with_log_volume_eV": -0.54, "least_direct_gap_slope_with_log_volume_eV": -1.62, "hydrostatic_bulk_modulus_GPa": 54.0}, "ground_state": {"method": "r²SCAN+rVV10", "program": "dft", "energy_above_hull_meV_per_atom": 56, "band_gap_eV": 1.57, "band_gap_with_spin_orbit_eV": 1.12, "magnetic_order": "none"}, "notes_on_the_results": {"notes": ["With 2% less and more volume (steps of 0.02 in ln V), and the shape and atoms relaxed, the pressure changes by +1.13 and −1.03 GPa, which is a bulk modulus of 54.0 GPa.", "The r²SCAN+rVV10 gap changes by +10 meV when squeezed and by −11 meV when stretched, so dE/d ln V is −0.54 eV and dE/dP is 9.9 meV per GPa.", "The least direct gap changes by +31 meV when squeezed and by −34 meV when stretched, so its dE/d ln V is −1.62 eV and its dE/dP is 30.1 meV per GPa.", "A slope of under 1 eV in the volume is within the method's error, so even its sign is unsure."]}, "run_times": {"this_property": ["r²SCAN+rVV10 relaxation in a fixed cell, 3 runs (14 atoms, 5×5×5 k-mesh): from 8 s (1 step) to 15 s (3 steps) on 16 vCPUs (AMD EPYC), summing to 32 s.", "r²SCAN+rVV10 single point with band energies, 3 runs (14 atoms, 3×3×3 k-mesh, bands at 10 k-points): 10 to 11 s each on 4 vCPUs, summing to 32 s.", "Together these used 11 vCPU-minutes."]}}